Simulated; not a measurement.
{"material": "amorphous SiO₂/largely crystalline HfO₂ with an oxide layer of 75% Sc and 25% V", "family": "dipole layers between amorphous silica and largely crystalline hafnia", "design": {"dopant": "V", "codopant": "Sc", "share": 75}, "added_cations_1e14_per_cm2": {"Sc": 5.44, "V": 1.81}, "method": "Learned potentials made this structure. NEP89 quenched the two films, and PET-MAD relaxed them, and then, with every mass set to 25 u, melted the middle of the stack at 5000 K, held it at 3200 K for 4.5 ps, cooled it to 1400 K in 9 ps and then to 100 K, and relaxed it. r²SCAN at 500 eV (PAW, Γ point, dipole correction) then relaxed it for up to 12 steps, towards 0.12 eV/Å. Atoms tagged 0 stayed where the potentials put them, and those tagged 2 moved as one body. The undoped stacks' and crystalline oxides' values were calculated beforehand in the DFT code, with the same PAW files. A threshold shift is the vacuum step of a blank, which is the same stack with a layer of HfO₂, less this stack's.", "check_against_measurements": "This method missed its check: for six elements, differences between mean shifts were 0.32 V off, where 0.25 was allowed and predicting no change gives 0.44. That supports a large change's direction, and not its size. The other quantities are unchecked. Measured with Sc alone, in other stacks: −0.05 V for a whole film of its oxide, with fixed charge taken out (Adachi et al., ECS Transactions 11(4), 157, 2007). No measured shift was compared for V.", "limits": "There is no silicon channel, gate metal or fixed charge, and the layer was put at the interface by hand. The potentials have no explicit long-range electrostatics. PET-MAD's energies favour large dipoles more than r²SCAN's do, so it probably exaggerates differences between layers. The slab's free faces can set its gap. The melt's height is fixed by an assumed volume for each oxide, which the added thickness mostly repeats.", "note": "This is one small glass. Its step scatters from glass to glass by 0.6 to 1.2 V, depending on the layer, so only the mean of many is a prediction. A state's shares are as the DFT code divides it among the atoms, and another division would give other shares.", "zero_of_the_shifts": "The blank only adds HfO₂ to HfO₂, which should shift nothing, yet its vacuum step lies 0.26 ± 0.05 V from that of the stack with no layer, for an unknown cause. So the zero of these shifts is unsure by about that much, and those from the blank were mostly more negative than the measured ones. This layer's mean shift is negative from the blank and positive from the stack with no layer, so the calculation doesn't show which way it moves a threshold.", "threshold_shift_of_all_cells_V": {"mean": -0.195, "standard_error": 0.083, "cells": 126, "mean_from_the_stack_with_no_layer": 0.074}, "r2SCAN": {"vacuum_step_hafnia_less_silica_eV": -2.089, "slab_gap_eV": 2.517, "highest_filled_state_shares": {"O": 0.95, "Si": 0.02, "Hf": 0.01, "Sc": 0.02, "V": 0.0}, "lowest_empty_state_shares": {"O": 0.25, "Si": 0.0, "Hf": 0.02, "Sc": 0.02, "V": 0.71}, "threshold_shift_V": 0.471, "largest_force_left_eV_per_angstrom": 0.105, "dopants": {"Sc": {"effective_coordination_number": 4.9, "oxygen_bond_angstrom": 2.093, "share_of_its_oxygens_on_Si": 0.46, "share_of_its_oxygens_on_Hf": 0.42}, "V": {"effective_coordination_number": 3.41, "oxygen_bond_angstrom": 1.691, "share_of_its_oxygens_on_Si": 0.14, "share_of_its_oxygens_on_Hf": 0.29}}, "Si_O_Si_bridges": 42, "oxygens_on_one_Si": 12, "O_O_bonds": 0}, "structure_from_the_learned_potentials": {"cell_angstrom": [10.5, 10.5, 29.0], "elements": "O O O O O O Si Si O Si Si O Si Si O O O Si O O O O O Si O Si O O O O O O Si O O Si Si Si O Si O O O O Si O O O Si O O Si Si Si O Si O O O Si O Si O O O Si O O O Si O O O Hf O Hf O O Hf O O O O O Hf Hf O O O O O O Hf O Hf O O O O Hf O O O O O O Hf Hf Hf Hf O O Hf O O O Hf Hf O O O Hf O O O Hf Hf Hf O Hf O O O Hf Hf O O Hf O O O O O Hf O Sc V O O O O O O O O Sc Sc Sc O O O O Sc V O Sc", "tags": "0100101101011100000011111000011001011101100101010000111000100011111111112112211222121222121121121111222111121211222221222121222221211211121121111111111111111111111111", "positions_angstrom": [[6.141, 8.973, 7.454], [1.529, 2.943, 18.253], [9.391, 1.949, 9.214], [10.166, 5.298, 6.408], [0.845, 7.736, 10.035], [6.963, 2.756, 8.567], [8.356, 3.204, 9.335], [2.378, 0.365, 15.011], [1.742, 6.793, 5.636], [4.128, 8.638, 10.632], [8.683, 5.002, 7.014], [8.87, 0.426, 11.303], [9.081, 4.209, 12.086], [5.614, 8.566, 15.856], [5.403, 3.307, 6.609], [3.148, 7.397, 7.813], [1.824, 9.548, 8.137], [3.17, 6.574, 6.408], [3.683, 3.306, 8.586], [4.172, 9.455, 9.203], [5.264, 9.192, 11.635], [6.924, 1.442, 12.859], [8.67, 5.768, 12.316], [3.564, 3.493, 10.213], [4.378, 7.074, 10.295], [0.199, 6.823, 6.158], [8.494, 9.266, 6.73], [4.538, 7.1, 5.68], [6.724, 8.22, 5.159], [3.624, 2.248, 11.299], [2.373, 3.792, 12.976], [7.877, 6.436, 6.793], [0.592, 8.653, 8.724], [2.185, 4.3, 10.395], [10.077, 9.801, 9.207], [9.034, 0.413, 9.705], [1.356, 7.849, 11.589], [6.052, 8.688, 12.949], [7.638, 0.006, 8.968], [7.041, 5.897, 12.23], [6.422, 9.905, 16.449], [3.407, 5.007, 6.66], [8.854, 4.558, 8.588], [0.115, 4.164, 11.722], [5.357, 8.448, 6.097], [6.491, 4.564, 12.877], [4.016, 9.436, 6.439], [10.057, 3.166, 16.353], [8.147, 7.855, 5.948], [7.968, 3.675, 6.329], [6.979, 1.038, 6.621], [7.304, 10.127, 7.442], [3.349, 2.463, 12.91], [5.299, 5.792, 10.035], [7.509, 9.349, 12.916], [4.506, 4.257, 7.575], [0.11, 7.644, 7.56], [5.345, 5.358, 8.489], [6.328, 7.111, 12.987], [3.329, 9.028, 7.888], [9.567, 7.525, 5.18], [6.842, 2.643, 6.957], [8.208, 3.508, 10.916], [2.122, 9.201, 14.931], [2.739, 8.716, 11.438], [8.087, 0.358, 12.73], [4.718, 4.478, 10.77], [0.403, 8.575, 12.637], [6.757, 6.085, 10.63], [1.604, 4.722, 11.845], [1.704, 6.309, 12.095], [2.917, 1.064, 13.604], [10.309, 3.66, 23.839], [3.229, 9.555, 18.145], [3.469, 6.05, 15.043], [10.307, 10.35, 22.314], [5.058, 9.232, 22.027], [6.878, 5.401, 20.134], [5.004, 6.671, 19.756], [5.057, 6.51, 21.827], [5.058, 3.98, 22.017], [6.806, 3.66, 23.837], [7.176, 1.951, 15.746], [8.557, 9.235, 22.021], [5.041, 1.523, 19.781], [6.807, 5.098, 22.308], [10.31, 6.466, 23.779], [10.305, 1.216, 23.791], [6.725, 2.736, 20.033], [1.556, 9.23, 22.022], [10.278, 5.4, 20.069], [3.225, 5.419, 20.15], [1.557, 7.758, 23.411], [3.276, 0.137, 20.114], [3.234, 4.096, 18.382], [8.558, 3.985, 22.025], [8.542, 0.399, 18.218], [10.4, 7.921, 19.779], [10.312, 2.703, 19.985], [6.995, 9.572, 18.423], [5.065, 1.259, 21.83], [8.557, 6.512, 21.825], [3.304, 8.906, 23.841], [6.86, 0.159, 20.179], [1.575, 8.192, 17.793], [1.529, 0.205, 18.197], [6.761, 4.12, 18.503], [1.557, 2.511, 23.416], [8.614, 6.801, 19.676], [5.057, 7.759, 23.414], [5.24, 2.722, 18.002], [5.726, 4.512, 15.693], [10.31, 5.096, 22.308], [3.308, 6.463, 23.783], [1.562, 6.507, 21.825], [10.306, 8.907, 23.838], [3.307, 10.344, 22.313], [10.347, 9.484, 18.305], [6.807, 6.466, 23.782], [6.808, 8.908, 23.84], [8.558, 1.265, 21.83], [1.558, 1.524, 19.739], [1.559, 3.978, 22.021], [3.443, 7.947, 19.508], [3.309, 3.657, 23.838], [3.308, 5.096, 22.308], [8.557, 7.762, 23.41], [5.059, 2.512, 23.412], [3.31, 1.215, 23.782], [8.552, 1.65, 19.801], [1.554, 1.258, 21.833], [9.78, 9.821, 16.394], [8.595, 8.244, 18.133], [6.808, 10.35, 22.315], [10.328, 4.044, 18.411], [10.292, 0.156, 20.125], [5.018, 5.33, 18.287], [8.558, 2.512, 23.416], [6.583, 7.916, 19.549], [8.49, 3.099, 18.324], [6.812, 1.218, 23.79], [3.378, 2.692, 19.882], [0.864, 0.873, 15.164], [1.602, 6.812, 19.574], [9.15, 0.42, 13.969], [8.641, 7.032, 16.326], [4.183, 4.496, 15.126], [4.543, 3.002, 13.934], [0.654, 5.062, 14.74], [3.502, 0.552, 16.203], [8.578, 5.274, 15.414], [10.473, 7.529, 15.495], [3.309, 3.745, 16.371], [5.226, 8.97, 14.329], [5.092, 0.101, 18.326], [1.928, 7.334, 15.768], [6.731, 3.007, 13.993], [5.438, 1.279, 16.472], [8.572, 5.62, 18.041], [4.284, 8.362, 16.805], [8.966, 3.397, 13.536], [6.744, 7.446, 16.056], [0.058, 9.368, 14.427], [9.804, 4.22, 14.977], [1.574, 5.465, 18.073], [9.255, 1.168, 15.848]]}, "structure_after_r2SCAN": {"cell_angstrom": [10.5, 10.5, 29.0], "elements": "O O O O O O Si Si O Si Si O Si Si O O O Si O O O O O Si O Si O O O O O O Si O O Si Si Si O Si O O O O Si O O O Si O O Si Si Si O Si O O O Si O Si O O O Si O O O Si O O O Hf O Hf O O Hf O O O O O Hf Hf O O O O O O Hf O Hf O O O O Hf O O O O O O Hf Hf Hf Hf O O Hf O O O Hf Hf O O O Hf O O O Hf Hf Hf O Hf O O O Hf Hf O O Hf O O O O O Hf O Sc V O O O O O O O O Sc Sc Sc O O O O Sc V O Sc", "tags": "0100101101011100000011111000011001011101100101010000111000100011111111112112211222121222121121121111222111121211222221222121222221211211121121111111111111111111111111", "positions_angstrom": [[6.141, 8.973, 7.454], [1.246, 3.488, 18.053], [9.391, 1.949, 9.214], [10.166, 5.298, 6.408], [0.869, 7.748, 10.033], [6.963, 2.756, 8.567], [8.36, 3.204, 9.319], [2.188, 0.57, 14.892], [1.742, 6.793, 5.636], [4.115, 8.649, 10.62], [8.683, 5.002, 7.014], [8.798, 0.391, 11.257], [9.167, 4.328, 12.006], [5.324, 8.826, 15.753], [5.403, 3.307, 6.609], [3.148, 7.397, 7.813], [1.824, 9.548, 8.137], [3.17, 6.574, 6.408], [3.683, 3.306, 8.586], [4.172, 9.455, 9.203], [5.301, 9.223, 11.544], [6.872, 1.761, 12.559], [8.735, 5.881, 12.168], [3.61, 3.552, 10.206], [4.315, 7.064, 10.326], [0.199, 6.823, 6.158], [8.494, 9.266, 6.73], [4.538, 7.1, 5.68], [6.724, 8.22, 5.159], [3.629, 2.336, 11.312], [2.565, 4.016, 13.02], [7.877, 6.436, 6.793], [0.592, 8.653, 8.724], [2.279, 4.441, 10.419], [10.077, 9.801, 9.207], [9.031, 0.41, 9.677], [1.346, 7.959, 11.585], [5.991, 8.847, 12.941], [7.638, 0.006, 8.968], [7.111, 6.1, 12.164], [6.119, 10.236, 16.179], [3.407, 5.007, 6.66], [8.854, 4.558, 8.588], [0.235, 4.228, 11.804], [5.357, 8.448, 6.097], [6.408, 4.87, 12.869], [4.016, 9.436, 6.439], [9.896, 3.579, 16.185], [8.147, 7.855, 5.948], [7.968, 3.675, 6.329], [6.979, 1.038, 6.621], [7.304, 10.127, 7.442], [3.404, 2.567, 12.919], [5.308, 5.838, 10.022], [7.304, 9.732, 13.141], [4.506, 4.257, 7.575], [0.11, 7.644, 7.56], [5.345, 5.358, 8.489], [6.609, 7.373, 12.98], [3.329, 9.028, 7.888], [9.567, 7.525, 5.18], [6.842, 2.643, 6.957], [8.285, 3.573, 10.895], [1.886, 9.434, 14.876], [2.74, 8.803, 11.441], [7.971, 0.615, 12.628], [4.811, 4.485, 10.75], [0.341, 8.711, 12.559], [6.755, 6.245, 10.581], [1.703, 4.869, 11.864], [1.715, 6.443, 12.139], [2.823, 1.185, 13.5], [10.042, 4.173, 23.569], [2.972, 10.03, 17.921], [3.383, 6.343, 14.935], [10.04, 10.864, 22.044], [4.791, 9.745, 21.756], [6.615, 5.885, 19.844], [4.737, 7.173, 19.474], [4.79, 7.023, 21.557], [4.791, 4.494, 21.747], [6.539, 4.174, 23.566], [7.048, 2.225, 15.558], [8.29, 9.749, 21.751], [4.796, 1.99, 19.496], [6.54, 5.612, 22.037], [10.043, 6.98, 23.509], [10.038, 1.73, 23.52], [6.451, 3.231, 19.761], [1.29, 9.744, 21.752], [10.056, 5.883, 19.817], [2.937, 5.898, 19.884], [1.29, 8.271, 23.141], [3.013, 0.633, 19.852], [2.962, 4.584, 18.124], [8.292, 4.499, 21.755], [8.287, 0.857, 17.955], [10.116, 8.394, 19.584], [10.016, 3.18, 19.74], [6.744, 10.027, 18.151], [4.798, 1.773, 21.56], [8.291, 7.026, 21.554], [3.038, 9.42, 23.571], [6.612, 0.643, 19.917], [1.302, 8.67, 17.641], [1.254, 0.702, 17.957], [6.457, 4.572, 18.176], [1.291, 3.025, 23.145], [8.327, 7.284, 19.426], [4.79, 8.273, 23.144], [5.027, 3.117, 17.718], [5.568, 4.813, 15.675], [10.043, 5.61, 22.038], [3.041, 6.977, 23.513], [1.295, 7.021, 21.555], [10.039, 9.421, 23.568], [3.04, 10.858, 22.043], [10.105, 9.93, 18.106], [6.54, 6.98, 23.512], [6.541, 9.422, 23.569], [8.292, 1.778, 21.56], [1.291, 2.024, 19.475], [1.292, 4.492, 21.751], [3.165, 8.432, 19.349], [3.042, 4.171, 23.568], [3.042, 5.61, 22.038], [8.29, 8.276, 23.139], [4.792, 3.026, 23.142], [3.043, 1.729, 23.512], [8.259, 2.127, 19.521], [1.287, 1.772, 21.562], [9.566, 10.208, 16.188], [8.348, 8.701, 17.899], [6.541, 10.864, 22.044], [10.017, 4.531, 18.208], [10.021, 0.648, 19.882], [4.725, 5.779, 18.054], [8.291, 3.026, 23.146], [6.338, 8.401, 19.325], [8.213, 3.573, 18.049], [6.545, 1.731, 23.52], [3.138, 3.172, 19.591], [0.732, 1.21, 15.0], [1.344, 7.314, 19.328], [9.087, 0.793, 13.784], [8.37, 7.423, 16.149], [4.064, 4.802, 14.967], [4.585, 2.978, 14.02], [0.632, 5.537, 14.765], [3.286, 0.796, 16.089], [8.48, 5.644, 15.2], [10.194, 7.877, 15.375], [3.106, 4.054, 16.146], [4.948, 9.002, 14.183], [4.863, 0.538, 18.087], [1.57, 7.44, 15.714], [6.711, 3.22, 13.813], [5.208, 1.694, 16.16], [8.378, 6.086, 17.802], [4.068, 8.671, 16.782], [8.945, 3.637, 13.499], [6.448, 7.724, 16.04], [-0.107, 9.653, 14.274], [9.754, 4.642, 14.844], [1.373, 6.034, 17.708], [9.144, 1.551, 15.635]]}, "run_times": ["melt and quench of 2 cells with the learned potential PET-MAD, 64 runs (166 atoms): 2,687 to 6,491 s each on 4 vCPUs (AMD EPYC, Intel Xeon).", "r²SCAN relaxation, 128 runs (166 atoms): 112 to 1,077 s each on 16 vCPUs (AMD EPYC, Intel Xeon).", "HSE06 single point, 4 runs (166 atoms): 555 to 1,062 s each on 16 vCPUs (AMD EPYC, Intel Xeon)."]}